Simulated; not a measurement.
{"formula": "Rb3RuO5", "space_group": "P3_121", "property": "electric field gradients and quadrupole couplings", "method": {"name": "r²SCAN", "program": "dft", "known_error": "In our tests on 74 crystals, none a known magnet or with a U, 83 quadrupole couplings lay typically 10% from the measured ones, but small ones can be far off, and in four salts with nearly degenerate d orbitals Fe's Mössbauer splittings were mostly 1.6 to 3 times too large."}, "notes": ["The gradients are for atoms at rest. Vzz is the tensor's principal value of largest size. A coupling is the size of eQVzz/h, for the isotope's tabulated quadrupole moment Q (Stone, IAEA, INDC(NDS)-0833, 2021). A site's number counts its element's sites in the structure's order.", "The gradients are those of the magnetic state, whose order, uneven filling of the orbitals or slight distortion can give a site a gradient or an asymmetry that the structure's symmetry forbids. Where it makes a site's atoms differ, the largest is given. An NQR line leaves out the hyperfine field of that order, which would split it.", "The remaining notes are on the crystal's structure and ground state.", "r²SCAN can choose the wrong magnetic order, or give one to a crystal that really has none."], "caution": "Some of these results are doubtful; see the notes after them.", "values": {"sites": {"Rb1": {"Vzz_1e21_V_per_m2": 8.04, "asymmetry": 0.29, "Vzz_axis": "at 82° to its shortest bond (to O)", "isotope": "87Rb", "quadrupole_coupling_size_MHz": 26.0, "highest_NQR_line_MHz": 13.2}, "Rb2": {"Vzz_1e21_V_per_m2": -2.56, "asymmetry": 0.65, "isotope": "87Rb", "quadrupole_coupling_size_MHz": 8.26, "highest_NQR_line_MHz": 4.42}, "Ru": {"Vzz_1e21_V_per_m2": -24.2, "asymmetry": 0.84, "isotope": "101Ru", "quadrupole_coupling_size_MHz": 269, "highest_NQR_line_MHz": 73.0}, "O1": {"Vzz_1e21_V_per_m2": 7.88, "asymmetry": 0.56, "isotope": "17O", "quadrupole_coupling_size_MHz": 4.88, "highest_NQR_line_MHz": 1.39}, "O2": {"Vzz_1e21_V_per_m2": -12.4, "asymmetry": 0.9, "isotope": "17O", "quadrupole_coupling_size_MHz": 7.65, "highest_NQR_line_MHz": 2.06}, "O3": {"Vzz_1e21_V_per_m2": -5.42, "asymmetry": 0.88, "isotope": "17O", "quadrupole_coupling_size_MHz": 3.36, "highest_NQR_line_MHz": 0.905}}}, "structure": {"cell": {"a": 6.299, "c": 15.083}, "sites": [["Rb", "3a", 0.2842, 0, "1/3"], ["Rb", "6c", 0.0823, 0.3661, 0.9163], ["Ru", "3b", 0.3798, 0, "5/6"], ["O", "3b", 0.6591, 0, "5/6"], ["O", "6c", 0.1559, 0.8492, 0.9192], ["O", "6c", 0.2189, 0.7128, 0.7672]], "relaxed_in": "r²SCAN", "starting_structure": "a guess, made by putting other elements into another crystal's structure, and relaxing or resizing it with learned potentials"}, "ground_state": {"method": "r²SCAN", "program": "dft", "energy_above_hull_meV_per_atom": 0, "magnetic_order": "ferrimagnetic", "kind_of_order_is_decided_in_this_method": false}, "notes_on_the_results": {"notes": ["Where the asymmetry is near 1, Vzz's sign and axis say little.", "The remaining notes are on the crystal's structure and ground state.", "The magnetic order is undecided, since the lowest states are too close to rank with confidence.", "Without a U, the gap in r²SCAN of a compound with moments on an open d shell can be several times too narrow.", "The ground state leaves out spin–orbit coupling, which is strong on Ru, and can change or remove the moments, and with them the order and any gap."]}, "run_times": {"this_property": ["r²SCAN single point with electric field gradients (27 atoms, 72 k-points, spin-polarised): 85 s on 16 vCPUs (Intel Xeon)."]}}